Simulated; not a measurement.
{"material": "amorphous Be₀.₆Zr₀.₄O₁.₄ on 4H-SiC", "family": "amorphous insulators on GaN and silicon carbide", "design": {"channel": "4H-SiC", "host": "Be", "guest": "Zr", "share": 0.4, "nitrogen": 0}, "what": "one periodic stack of amorphous Be₀.₆Zr₀.₄O₁.₄ and 4H-SiC(0001), with two interfaces", "formula": "Be27Zr18C120H24O75Si120", "method": "Quenched from the melt with the learned potential PET-MAD, and partly relaxed in r²SCAN with the channel's inner planes held. The barriers use this stack's line-up, HSE06 edges for the channel, and dielectric-dependent PBE0 edges for the vibrating glass. The channel is two mirrored halves, whose backs are capped with hydrogen and face each other across a gap.", "check_against_measurements": {"summary": "Barriers for holes were compared with 18 photoemission values from three groups, mostly of simple oxides on GaN. A change of insulator within one group's values was 0.63 eV off, against 1.03 eV for predicting no change, but among the metal oxides alone it was hardly better than predicting no change. Barriers for electrons failed the same check (1.6 eV off, no better than no change), and oxynitrides, the interface's own dipole and the other properties are unchecked.", "properties": {"barrier for holes": {"bar": "missed, with an error in a change of 0.63 eV, where 0.5 was allowed and predicting no change gives 1.03", "least_change_taken_as_resolved": "0.65 eV"}}, "failed": {"barrier for electrons": "an error in a change of 1.63 eV, against a bar of 0.50 and 1.60 for predicting no change"}}, "known_limit": "Against 12 measured cases on GaN and SiC, ten of this method's conduction edges were within about 0.8 eV, as often high as low. MgO's was about 3 eV too low, and that of an oxide of Al and Ti 1.5 eV too high. So a change in the barrier for electrons between insulators was no better than predicting none.", "caveats": ["By our own rule, a cell is partly crystallised if its cations' strongest Bragg peak is over half a perfect crystal's. Glassy ones have 0.15 to 0.4 of it, and some lie between.", "The hybrid's gaps of these glasses can miss those of real films by about 2 eV either way. Silica's is 9.9 eV against a measured 8.9 (Afanas'ev and Stesmans, 2000), and MgO's barriers on GaN are 2.3 eV for holes and 0.1 for electrons, against a measured 1.2 and 2.8 (Supardan and colleagues, 2019)."], "quench_ps": 14.4, "partly_crystallised": false, "strongest_bragg_peak_of_the_cations": 0.154, "barriers_ev": {"electrons": 1.017, "holes": 2.293}, "r2scan_gap_at_one_k_point_ev": 3.033, "largest_force_left_ev_angstrom": 0.057, "structure_from_learned_potential": {"lattice_angstrom": [[9.228, 5.328, 0.0], [-9.228, 5.328, 0.0], [0.0, 0.0, 42.483]], "sites_fractional": [["Si", 0.0091, 0.5057, 0.645], ["Si", 0.1651, 0.8377, 0.6454], ["Si", 0.0025, 0.0009, 0.6454], ["Si", 0.1704, 0.3364, 0.6431], ["Si", 0.3344, 0.6788, 0.6461], ["Si", 0.3367, 0.1727, 0.6467], ["Si", 0.4998, 0.5009, 0.6452], ["Si", 0.6586, 0.826, 0.6467], ["Si", 0.5079, 0.0051, 0.6445], ["Si", 0.6748, 0.3368, 0.6462], ["Si", 0.8362, 0.6701, 0.6457], ["Si", 0.8394, 0.1725, 0.6433], ["C", 0.1693, 0.6738, 0.6301], ["C", 0.3368, 0.0045, 0.6323], ["C", 0.1696, 0.1694, 0.6299], ["C", 0.3361, 0.5082, 0.6309], ["C", 0.5014, 0.8364, 0.6298], ["C", 0.505, 0.3366, 0.6314], ["C", 0.6668, 0.6664, 0.631], ["C", 0.8307, 0.9975, 0.6323], ["C", 0.6708, 0.1711, 0.6296], ["C", 0.8393, 0.5035, 0.6314], ["C", 0.0007, 0.8353, 0.6296], ["C", 0.0053, 0.3384, 0.6292], ["Si", 0.1671, 0.668, 0.5858], ["Si", 0.3336, 0.0009, 0.5866], ["Si", 0.1673, 0.1668, 0.5858], ["Si", 0.334, 0.5021, 0.586], ["Si", 0.5001, 0.8334, 0.5857], ["Si", 0.5009, 0.3338, 0.5864], ["Si", 0.6666, 0.6667, 0.5862], ["Si", 0.8323, 0.9987, 0.5866], ["Si", 0.667, 0.1675, 0.5855], ["Si", 0.8344, 0.5006, 0.5863], ["Si", 0.0001, 0.8334, 0.5857], ["Si", 0.0009, 0.3344, 0.5852], ["C", 0.1667, 0.5, 0.5711], ["C", 0.3333, 0.8333, 0.5711], ["C", 0.1667, 1.0, 0.5711], ["C", 0.3333, 0.3333, 0.5711], ["C", 0.5, 0.6667, 0.5711], ["C", 0.5, 0.1667, 0.5711], ["C", 0.6667, 0.5, 0.5711], ["C", 0.8333, 0.8333, 0.5711], ["C", 0.6667, 1.0, 0.5711], ["C", 0.8333, 0.3333, 0.5711], ["C", 0.0, 0.6667, 0.5711], ["C", 0.0, 0.1667, 0.5711], ["Si", 0.1667, 0.5, 0.5265], ["Si", 0.3333, 0.8333, 0.5265], ["Si", 0.1667, 1.0, 0.5265], ["Si", 0.3333, 0.3333, 0.5265], ["Si", 0.5, 0.6667, 0.5265], ["Si", 0.5, 0.1667, 0.5265], ["Si", 0.6667, 0.5, 0.5265], ["Si", 0.8333, 0.8333, 0.5265], ["Si", 0.6667, 1.0, 0.5265], ["Si", 0.8333, 0.3333, 0.5265], ["Si", 0.0, 0.6667, 0.5265], ["Si", 0.0, 0.1667, 0.5265], ["C", 0.1667, 0.6667, 0.5117], ["C", 0.3333, 0.0, 0.5117], ["C", 0.1667, 0.1667, 0.5117], ["C", 0.3333, 0.5, 0.5117], ["C", 0.5, 0.8333, 0.5117], ["C", 0.5, 0.3333, 0.5117], ["C", 0.6667, 0.6667, 0.5117], ["C", 0.8333, 0.0, 0.5117], ["C", 0.6667, 0.1667, 0.5117], ["C", 0.8333, 0.5, 0.5117], ["C", 0.0, 0.8333, 0.5117], ["C", 0.0, 0.3333, 0.5117], ["Si", 0.1667, 0.6667, 0.4673], ["Si", 0.3333, 0.0, 0.4673], ["Si", 0.1667, 0.1667, 0.4673], ["Si", 0.3333, 0.5, 0.4673], ["Si", 0.5, 0.8333, 0.4673], ["Si", 0.5, 0.3333, 0.4673], ["Si", 0.6667, 0.6667, 0.4673], ["Si", 0.8333, 0.0, 0.4673], ["Si", 0.6667, 0.1667, 0.4673], ["Si", 0.8333, 0.5, 0.4673], ["Si", 0.0, 0.8333, 0.4673], ["Si", 0.0, 0.3333, 0.4673], ["C", 1.0, 0.5, 0.4526], ["C", 0.1667, 0.8333, 0.4526], ["C", 0.0, 0.0, 0.4526], ["C", 0.1667, 0.3333, 0.4526], ["C", 0.3333, 0.6667, 0.4526], ["C", 0.3333, 0.1667, 0.4526], ["C", 0.5, 0.5, 0.4526], ["C", 0.6667, 0.8333, 0.4526], ["C", 0.5, 1.0, 0.4526], ["C", 0.6667, 0.3333, 0.4526], ["C", 0.8333, 0.6667, 0.4526], ["C", 0.8333, 0.1667, 0.4526], ["Si", 1.0, 0.5, 0.408], ["Si", 0.1667, 0.8333, 0.408], ["Si", 0.0, 0.0, 0.408], ["Si", 0.1667, 0.3333, 0.408], ["Si", 0.3333, 0.6667, 0.408], ["Si", 0.3333, 0.1667, 0.408], ["Si", 0.5, 0.5, 0.408], ["Si", 0.6667, 0.8333, 0.408], ["Si", 0.5, 1.0, 0.408], ["Si", 0.6667, 0.3333, 0.408], ["Si", 0.8333, 0.6667, 0.408], ["Si", 0.8333, 0.1667, 0.408], ["C", 0.1667, 0.6667, 0.3932], ["C", 0.3333, 0.0, 0.3932], ["C", 0.1667, 0.1667, 0.3932], ["C", 0.3333, 0.5, 0.3932], ["C", 0.5, 0.8333, 0.3932], ["C", 0.5, 0.3333, 0.3932], ["C", 0.6667, 0.6667, 0.3932], ["C", 0.8333, 0.0, 0.3932], ["C", 0.6667, 0.1667, 0.3932], ["C", 0.8333, 0.5, 0.3932], ["C", 0.0, 0.8333, 0.3932], ["C", 0.0, 0.3333, 0.3932], ["H", 0.1667, 0.6667, 0.368], ["H", 0.3333, 0.0, 0.368], ["H", 0.1667, 0.1667, 0.368], ["H", 0.3333, 0.5, 0.368], ["H", 0.5, 0.8333, 0.368], ["H", 0.5, 0.3333, 0.368], ["H", 0.6667, 0.6667, 0.368], ["H", 0.8333, 0.0, 0.368], ["H", 0.6667, 0.1667, 0.368], ["H", 0.8333, 0.5, 0.368], ["H", 0.0, 0.8333, 0.368], ["H", 0.0, 0.3333, 0.368], ["Si", 0.0009, 0.5025, 0.9996], ["Si", 0.1655, 0.8328, 0.9997], ["Si", 0.0019, 0.006, 0.0], ["Si", 0.165, 0.3352, 0.9995], ["Si", 0.3338, 0.6711, 0.003], ["Si", 0.332, 0.1686, 0.0007], ["Si", 0.5018, 0.5019, 0.9993], ["Si", 0.6654, 0.8339, 0.0002], ["Si", 0.506, 0.006, 0.9983], ["Si", 0.6663, 0.3381, 0.9998], ["Si", 0.8334, 0.6709, 0.9976], ["Si", 0.8346, 0.1717, 0.9992], ["C", 0.1648, 0.6681, 0.0158], ["C", 0.3349, 0.0003, 0.0135], ["C", 0.1659, 0.1698, 0.0152], ["C", 0.3338, 0.5011, 0.0141], ["C", 0.502, 0.8388, 0.0155], ["C", 0.5003, 0.3355, 0.015], ["C", 0.6684, 0.6683, 0.0143], ["C", 0.8338, 0.0035, 0.0138], ["C", 0.6687, 0.172, 0.014], ["C", 0.834, 0.5048, 0.0134], ["C", 0.9995, 0.8366, 0.0136], ["C", 0.9998, 0.336, 0.0147], ["Si", 0.1659, 0.6669, 0.0597], ["Si", 0.3339, 0.9996, 0.0586], ["Si", 0.1662, 0.1671, 0.0594], ["Si", 0.3334, 0.4996, 0.059], ["Si", 0.5006, 0.8349, 0.0595], ["Si", 0.5003, 0.3339, 0.0592], ["Si", 0.6673, 0.6668, 0.0589], ["Si", 0.8336, 0.0008, 0.0589], ["Si", 0.6669, 0.1675, 0.0589], ["Si", 0.8334, 0.5011, 0.0587], ["Si", 0.9995, 0.8337, 0.0588], ["Si", 0.9998, 0.3337, 0.0591], ["C", 0.1667, 0.5, 0.074], ["C", 0.3333, 0.8333, 0.074], ["C", 0.1667, 1.0, 0.074], ["C", 0.3333, 0.3333, 0.074], ["C", 0.5, 0.6667, 0.074], ["C", 0.5, 0.1667, 0.074], ["C", 0.6667, 0.5, 0.074], ["C", 0.8333, 0.8333, 0.074], ["C", 0.6667, 1.0, 0.074], ["C", 0.8333, 0.3333, 0.074], ["C", 0.0, 0.6667, 0.074], ["C", 0.0, 0.1667, 0.074], ["Si", 0.1667, 0.5, 0.1185], ["Si", 0.3333, 0.8333, 0.1185], ["Si", 0.1667, 1.0, 0.1185], ["Si", 0.3333, 0.3333, 0.1185], ["Si", 0.5, 0.6667, 0.1185], ["Si", 0.5, 0.1667, 0.1185], ["Si", 0.6667, 0.5, 0.1185], ["Si", 0.8333, 0.8333, 0.1185], ["Si", 0.6667, 1.0, 0.1185], ["Si", 0.8333, 0.3333, 0.1185], ["Si", 0.0, 0.6667, 0.1185], ["Si", 0.0, 0.1667, 0.1185], ["C", 0.1667, 0.6667, 0.1334], ["C", 0.3333, 0.0, 0.1334], ["C", 0.1667, 0.1667, 0.1334], ["C", 0.3333, 0.5, 0.1334], ["C", 0.5, 0.8333, 0.1334], ["C", 0.5, 0.3333, 0.1334], ["C", 0.6667, 0.6667, 0.1334], ["C", 0.8333, 0.0, 0.1334], ["C", 0.6667, 0.1667, 0.1334], ["C", 0.8333, 0.5, 0.1334], ["C", 0.0, 0.8333, 0.1334], ["C", 0.0, 0.3333, 0.1334], ["Si", 0.1667, 0.6667, 0.1778], ["Si", 0.3333, 0.0, 0.1778], ["Si", 0.1667, 0.1667, 0.1778], ["Si", 0.3333, 0.5, 0.1778], ["Si", 0.5, 0.8333, 0.1778], ["Si", 0.5, 0.3333, 0.1778], ["Si", 0.6667, 0.6667, 0.1778], ["Si", 0.8333, 0.0, 0.1778], ["Si", 0.6667, 0.1667, 0.1778], ["Si", 0.8333, 0.5, 0.1778], ["Si", 0.0, 0.8333, 0.1778], ["Si", 0.0, 0.3333, 0.1778], ["C", 1.0, 0.5, 0.1925], ["C", 0.1667, 0.8333, 0.1925], ["C", 0.0, 0.0, 0.1925], ["C", 0.1667, 0.3333, 0.1925], ["C", 0.3333, 0.6667, 0.1925], ["C", 0.3333, 0.1667, 0.1925], ["C", 0.5, 0.5, 0.1925], ["C", 0.6667, 0.8333, 0.1925], ["C", 0.5, 1.0, 0.1925], ["C", 0.6667, 0.3333, 0.1925], ["C", 0.8333, 0.6667, 0.1925], ["C", 0.8333, 0.1667, 0.1925], ["Si", 1.0, 0.5, 0.2371], ["Si", 0.1667, 0.8333, 0.2371], ["Si", 0.0, 0.0, 0.2371], ["Si", 0.1667, 0.3333, 0.2371], ["Si", 0.3333, 0.6667, 0.2371], ["Si", 0.3333, 0.1667, 0.2371], ["Si", 0.5, 0.5, 0.2371], ["Si", 0.6667, 0.8333, 0.2371], ["Si", 0.5, 1.0, 0.2371], ["Si", 0.6667, 0.3333, 0.2371], ["Si", 0.8333, 0.6667, 0.2371], ["Si", 0.8333, 0.1667, 0.2371], ["C", 0.1667, 0.6667, 0.2519], ["C", 0.3333, 0.0, 0.2519], ["C", 0.1667, 0.1667, 0.2519], ["C", 0.3333, 0.5, 0.2519], ["C", 0.5, 0.8333, 0.2519], ["C", 0.5, 0.3333, 0.2519], ["C", 0.6667, 0.6667, 0.2519], ["C", 0.8333, 0.0, 0.2519], ["C", 0.6667, 0.1667, 0.2519], ["C", 0.8333, 0.5, 0.2519], ["C", 0.0, 0.8333, 0.2519], ["C", 0.0, 0.3333, 0.2519], ["H", 0.1667, 0.6667, 0.2771], ["H", 0.3333, 0.0, 0.2771], ["H", 0.1667, 0.1667, 0.2771], ["H", 0.3333, 0.5, 0.2771], ["H", 0.5, 0.8333, 0.2771], ["H", 0.5, 0.3333, 0.2771], ["H", 0.6667, 0.6667, 0.2771], ["H", 0.8333, 0.0, 0.2771], ["H", 0.6667, 0.1667, 0.2771], ["H", 0.8333, 0.5, 0.2771], ["H", 0.0, 0.8333, 0.2771], ["H", 0.0, 0.3333, 0.2771], ["O", 0.3678, 0.6219, 0.9105], ["O", 0.035, 0.2507, 0.7888], ["O", 0.2032, 0.8199, 0.7944], ["Zr", 0.7494, 0.8979, 0.7584], ["Be", 0.7372, 0.8131, 0.8917], ["Zr", 0.3761, 0.355, 0.8185], ["O", 0.7343, 0.8364, 0.8517], ["O", 0.8662, 0.0762, 0.7317], ["Be", 0.5246, 0.6309, 0.7046], ["O", 0.0501, 0.5187, 0.6834], ["O", 0.3143, 0.9351, 0.8597], ["O", 0.0664, 0.739, 0.9006], ["Be", 0.6867, 0.3849, 0.7174], ["Be", 0.239, 0.8838, 0.8943], ["O", 0.6761, 0.6427, 0.8944], ["O", 0.3318, 0.6835, 0.9649], ["O", 0.5343, 0.0016, 0.6829], ["Be", 0.3919, 0.8567, 0.846], ["Zr", 0.7397, 0.0553, 0.8666], ["O", 0.3219, 0.1685, 0.9637], ["O", 0.861, 0.2006, 0.9013], ["O", 0.5271, 0.3008, 0.8405], ["O", 0.6559, 0.898, 0.9011], ["O", 0.5177, 0.5027, 0.9611], ["Be", 0.0897, 0.4056, 0.6991], ["O", 0.7977, 0.5239, 0.7358], ["O", 0.2293, 0.023, 0.909], ["Be", 0.1069, 0.9478, 0.7015], ["Be", 0.9042, 0.6913, 0.8306], ["Be", 0.8239, 0.6626, 0.7177], ["O", 0.4776, 0.4898, 0.6845], ["O", 0.0165, 0.9949, 0.6828], ["O", 0.0766, 0.3825, 0.7342], ["Zr", 0.0059, 0.8501, 0.9311], ["O", 0.1475, 0.3238, 0.961], ["O", 0.8399, 0.18, 0.9601], ["Be", 0.3991, 0.4512, 0.7556], ["Be", 0.1691, 0.6936, 0.6998], ["Be", 0.9197, 0.9328, 0.8579], ["O", 0.4789, 0.6087, 0.739], ["O", 0.669, 0.3455, 0.9604], ["O", 0.3205, 0.4784, 0.7856], ["Be", 0.6473, 0.0708, 0.8105], ["Zr", 0.0155, 0.1855, 0.929], ["Be", 0.4416, 0.6575, 0.7731], ["O", 0.132, 0.6749, 0.7361], ["O", 0.9433, 0.5799, 0.8471], ["O", 0.3359, 0.1937, 0.685], ["O", 0.9625, 0.9953, 0.7814], ["Zr", 0.718, 0.5845, 0.7796], ["O", 0.5843, 0.9256, 0.7347], ["O", 0.5776, 0.252, 0.7367], ["O", 0.379, 0.7645, 0.7759], ["Zr", 0.7138, 0.1398, 0.7149], ["Zr", 0.7064, 0.2234, 0.9262], ["O", 0.2475, 0.175, 0.849], ["O", 0.7575, 0.4073, 0.7927], ["Be", 0.0259, 0.6094, 0.877], ["O", 0.8579, 0.1983, 0.681], ["O", 0.5835, 0.1093, 0.8902], ["O", 0.6096, 0.7317, 0.792], ["O", 0.7854, 0.7454, 0.742], ["Zr", 0.3981, 0.1455, 0.8716], ["Zr", 0.172, 0.6388, 0.9311], ["O", 0.6515, 0.826, 0.9624], ["Be", 0.6489, 0.8487, 0.8205], ["Zr", 0.0726, 0.1833, 0.7478], ["Zr", 0.7489, 0.3958, 0.8421], ["Be", 0.6703, 0.2574, 0.7699], ["O", 0.3302, 0.8378, 0.9144], ["O", 0.4633, 0.5284, 0.8506], ["O", 0.2996, 0.6908, 0.8401], ["O", 0.8103, 0.2822, 0.7492], ["O", 0.3339, 0.7151, 0.6853], ["Zr", 0.28, 0.5311, 0.8697], ["Zr", 0.5009, 0.8262, 0.9331], ["O", 0.0116, 0.5085, 0.9612], ["Zr", 0.6285, 0.4817, 0.9259], ["O", 0.3013, 0.3121, 0.7338], ["O", 0.9135, 0.9246, 0.8982], ["O", 0.1088, 0.5317, 0.7954], ["Be", 0.4788, 0.9424, 0.7624], ["O", 0.0056, 0.0122, 0.9599], ["O", 0.5714, 0.0935, 0.7824], ["O", 0.756, 0.0084, 0.8016], ["O", 0.3534, 0.9522, 0.7436], ["O", 0.5322, 0.0173, 0.9593], ["O", 0.8371, 0.6794, 0.9573], ["O", 0.723, 0.5884, 0.8317], ["O", 0.6904, 0.329, 0.6844], ["Be", 0.4994, 0.8497, 0.6992], ["O", 0.5541, 0.928, 0.8358], ["O", 0.1404, 0.0179, 0.7346], ["O", 0.8312, 0.6721, 0.6832], ["O", 0.1526, 0.8319, 0.6847], ["O", 0.7474, 0.4048, 0.8991], ["Be", 0.2509, 0.7971, 0.7588], ["O", 0.9277, 0.7131, 0.7922], ["Zr", 0.9826, 0.4877, 0.7582], ["Be", 0.9323, 0.1014, 0.8071], ["Be", 0.6329, 0.6244, 0.8565], ["Zr", 0.3579, 0.1419, 0.7456], ["O", 0.1451, 0.8147, 0.961], ["Be", 0.3303, 0.1586, 0.9301], ["Zr", 0.1018, 0.9283, 0.801], ["O", 0.7459, 0.2068, 0.8353], ["O", 0.5077, 0.4133, 0.7774], ["O", 0.9974, 0.8595, 0.8419], ["O", 0.4559, 0.2843, 0.9104], ["O", 0.1469, 0.2778, 0.8937], ["O", 0.0961, 0.5242, 0.8902], ["Be", 0.1227, 0.2193, 0.8579], ["Be", 0.1548, 0.4108, 0.8007], ["O", 0.9572, 0.0947, 0.8461], ["Be", 0.2421, 0.694, 0.8044], ["Be", 0.3237, 0.3331, 0.6967], ["O", 0.6068, 0.7863, 0.6852], ["O", 0.1801, 0.3438, 0.6822], ["O", 0.1875, 0.367, 0.8358], ["O", 0.2724, 0.1452, 0.7882]]}, "structure_after_r2scan": {"lattice_angstrom": [[9.228, 5.328, 0.0], [-9.228, 5.328, 0.0], [0.0, 0.0, 42.483]], "sites_fractional": [["Si", 0.0061, 0.5007, 0.6448], ["Si", 0.1625, 0.8326, 0.6454], ["Si", 0.0005, 0.9974, 0.6455], ["Si", 0.1679, 0.3319, 0.6431], ["Si", 0.3314, 0.6733, 0.646], ["Si", 0.3341, 0.1678, 0.6466], ["Si", 0.4969, 0.4958, 0.6453], ["Si", 0.6558, 0.821, 0.6468], ["Si", 0.5052, 0.0004, 0.6445], ["Si", 0.6709, 0.3317, 0.646], ["Si", 0.8338, 0.6658, 0.646], ["Si", 0.8367, 0.1684, 0.6436], ["C", 0.1667, 0.6693, 0.63], ["C", 0.3345, 0.0001, 0.6324], ["C", 0.1674, 0.1655, 0.6299], ["C", 0.3337, 0.5039, 0.631], ["C", 0.499, 0.8321, 0.6298], ["C", 0.5023, 0.3324, 0.6313], ["C", 0.6647, 0.6622, 0.6312], ["C", 0.8287, 0.9941, 0.6327], ["C", 0.6685, 0.1668, 0.6297], ["C", 0.8366, 0.4995, 0.6315], ["C", 0.9983, 0.8315, 0.6298], ["C", 0.0027, 0.3339, 0.6293], ["Si", 0.1667, 0.6673, 0.5857], ["Si", 0.3333, 0.0002, 0.5866], ["Si", 0.1669, 0.1662, 0.5858], ["Si", 0.3337, 0.5015, 0.5861], ["Si", 0.4998, 0.8327, 0.5857], ["Si", 0.5005, 0.3332, 0.5864], ["Si", 0.6662, 0.6659, 0.5863], ["Si", 0.8317, 0.9979, 0.5867], ["Si", 0.6667, 0.1667, 0.5856], ["Si", 0.8341, 0.5, 0.5864], ["Si", 0.9996, 0.8327, 0.5859], ["Si", 0.0005, 0.3336, 0.5853], ["C", 0.1667, 0.5, 0.5711], ["C", 0.3333, 0.8333, 0.5711], ["C", 0.1667, 1.0, 0.5711], ["C", 0.3333, 0.3333, 0.5711], ["C", 0.5, 0.6667, 0.5711], ["C", 0.5, 0.1667, 0.5711], ["C", 0.6667, 0.5, 0.5711], ["C", 0.8333, 0.8333, 0.5711], ["C", 0.6667, 1.0, 0.5711], ["C", 0.8333, 0.3333, 0.5711], ["C", 0.0, 0.6667, 0.5711], ["C", 0.0, 0.1667, 0.5711], ["Si", 0.1667, 0.5, 0.5265], ["Si", 0.3333, 0.8333, 0.5265], ["Si", 0.1667, 1.0, 0.5265], ["Si", 0.3333, 0.3333, 0.5265], ["Si", 0.5, 0.6667, 0.5265], ["Si", 0.5, 0.1667, 0.5265], ["Si", 0.6667, 0.5, 0.5265], ["Si", 0.8333, 0.8333, 0.5265], ["Si", 0.6667, 1.0, 0.5265], ["Si", 0.8333, 0.3333, 0.5265], ["Si", 0.0, 0.6667, 0.5265], ["Si", 0.0, 0.1667, 0.5265], ["C", 0.1667, 0.6667, 0.5117], ["C", 0.3333, 0.0, 0.5117], ["C", 0.1667, 0.1667, 0.5117], ["C", 0.3333, 0.5, 0.5117], ["C", 0.5, 0.8333, 0.5117], ["C", 0.5, 0.3333, 0.5117], ["C", 0.6667, 0.6667, 0.5117], ["C", 0.8333, 0.0, 0.5117], ["C", 0.6667, 0.1667, 0.5117], ["C", 0.8333, 0.5, 0.5117], ["C", 0.0, 0.8333, 0.5117], ["C", 0.0, 0.3333, 0.5117], ["Si", 0.1667, 0.6667, 0.4673], ["Si", 0.3333, 0.0, 0.4673], ["Si", 0.1667, 0.1667, 0.4673], ["Si", 0.3333, 0.5, 0.4673], ["Si", 0.5, 0.8333, 0.4673], ["Si", 0.5, 0.3333, 0.4673], ["Si", 0.6667, 0.6667, 0.4673], ["Si", 0.8333, 0.0, 0.4673], ["Si", 0.6667, 0.1667, 0.4673], ["Si", 0.8333, 0.5, 0.4673], ["Si", 0.0, 0.8333, 0.4673], ["Si", 0.0, 0.3333, 0.4673], ["C", 1.0, 0.5, 0.4526], ["C", 0.1667, 0.8333, 0.4526], ["C", 0.0, 0.0, 0.4526], ["C", 0.1667, 0.3333, 0.4526], ["C", 0.3333, 0.6667, 0.4526], ["C", 0.3333, 0.1667, 0.4526], ["C", 0.5, 0.5, 0.4526], ["C", 0.6667, 0.8333, 0.4526], ["C", 0.5, 1.0, 0.4526], ["C", 0.6667, 0.3333, 0.4526], ["C", 0.8333, 0.6667, 0.4526], ["C", 0.8333, 0.1667, 0.4526], ["Si", 1.0, 0.5, 0.408], ["Si", 0.1667, 0.8333, 0.408], ["Si", 0.0, 0.0, 0.408], ["Si", 0.1667, 0.3333, 0.408], ["Si", 0.3333, 0.6667, 0.408], ["Si", 0.3333, 0.1667, 0.408], ["Si", 0.5, 0.5, 0.408], ["Si", 0.6667, 0.8333, 0.408], ["Si", 0.5, 1.0, 0.408], ["Si", 0.6667, 0.3333, 0.408], ["Si", 0.8333, 0.6667, 0.408], ["Si", 0.8333, 0.1667, 0.408], ["C", 0.1667, 0.6667, 0.3932], ["C", 0.3333, 0.0, 0.3932], ["C", 0.1667, 0.1667, 0.3932], ["C", 0.3333, 0.5, 0.3932], ["C", 0.5, 0.8333, 0.3932], ["C", 0.5, 0.3333, 0.3932], ["C", 0.6667, 0.6667, 0.3932], ["C", 0.8333, 0.0, 0.3932], ["C", 0.6667, 0.1667, 0.3932], ["C", 0.8333, 0.5, 0.3932], ["C", 0.0, 0.8333, 0.3932], ["C", 0.0, 0.3333, 0.3932], ["H", 0.1667, 0.6667, 0.368], ["H", 0.3333, 0.0, 0.368], ["H", 0.1667, 0.1667, 0.368], ["H", 0.3333, 0.5, 0.368], ["H", 0.5, 0.8333, 0.368], ["H", 0.5, 0.3333, 0.368], ["H", 0.6667, 0.6667, 0.368], ["H", 0.8333, 0.0, 0.368], ["H", 0.6667, 0.1667, 0.368], ["H", 0.8333, 0.5, 0.368], ["H", 0.0, 0.8333, 0.368], ["H", 0.0, 0.3333, 0.368], ["Si", 0.9998, 0.4996, 0.0], ["Si", 0.1639, 0.8297, 0.9997], ["Si", 0.0005, 0.0027, 0.9999], ["Si", 0.1643, 0.3332, 0.9998], ["Si", 0.3325, 0.668, 0.0029], ["Si", 0.3302, 0.165, 0.0005], ["Si", 0.5006, 0.4986, 0.9992], ["Si", 0.6635, 0.8311, 0.0], ["Si", 0.5047, 0.003, 0.9985], ["Si", 0.6652, 0.3343, 0.9998], ["Si", 0.8316, 0.6672, 0.998], ["Si", 0.8343, 0.1692, 0.9998], ["C", 0.1643, 0.6658, 0.0158], ["C", 0.3338, 0.9978, 0.0134], ["C", 0.1649, 0.1673, 0.0151], ["C", 0.3334, 0.4991, 0.0141], ["C", 0.5005, 0.8358, 0.0154], ["C", 0.4988, 0.332, 0.0147], ["C", 0.6666, 0.6659, 0.0142], ["C", 0.8326, 0.0005, 0.0138], ["C", 0.6678, 0.1691, 0.0142], ["C", 0.8326, 0.5016, 0.0135], ["C", 0.9983, 0.8342, 0.0136], ["C", 0.9993, 0.3338, 0.0151], ["Si", 0.1659, 0.6665, 0.0597], ["Si", 0.3337, 0.999, 0.0586], ["Si", 0.1659, 0.1667, 0.0593], ["Si", 0.3334, 0.4991, 0.059], ["Si", 0.5002, 0.8344, 0.0594], ["Si", 0.4999, 0.3332, 0.0591], ["Si", 0.6669, 0.6663, 0.0588], ["Si", 0.8334, 0.0001, 0.0588], ["Si", 0.6667, 0.167, 0.059], ["Si", 0.833, 0.5005, 0.0587], ["Si", 0.9993, 0.8333, 0.0588], ["Si", 0.9998, 0.3333, 0.0593], ["C", 0.1667, 0.5, 0.074], ["C", 0.3333, 0.8333, 0.074], ["C", 0.1667, 1.0, 0.074], ["C", 0.3333, 0.3333, 0.074], ["C", 0.5, 0.6667, 0.074], ["C", 0.5, 0.1667, 0.074], ["C", 0.6667, 0.5, 0.074], ["C", 0.8333, 0.8333, 0.074], ["C", 0.6667, 1.0, 0.074], ["C", 0.8333, 0.3333, 0.074], ["C", 0.0, 0.6667, 0.074], ["C", 0.0, 0.1667, 0.074], ["Si", 0.1667, 0.5, 0.1185], ["Si", 0.3333, 0.8333, 0.1185], ["Si", 0.1667, 1.0, 0.1185], ["Si", 0.3333, 0.3333, 0.1185], ["Si", 0.5, 0.6667, 0.1185], ["Si", 0.5, 0.1667, 0.1185], ["Si", 0.6667, 0.5, 0.1185], ["Si", 0.8333, 0.8333, 0.1185], ["Si", 0.6667, 1.0, 0.1185], ["Si", 0.8333, 0.3333, 0.1185], ["Si", 0.0, 0.6667, 0.1185], ["Si", 0.0, 0.1667, 0.1185], ["C", 0.1667, 0.6667, 0.1334], ["C", 0.3333, 0.0, 0.1334], ["C", 0.1667, 0.1667, 0.1334], ["C", 0.3333, 0.5, 0.1334], ["C", 0.5, 0.8333, 0.1334], ["C", 0.5, 0.3333, 0.1334], ["C", 0.6667, 0.6667, 0.1334], ["C", 0.8333, 0.0, 0.1334], ["C", 0.6667, 0.1667, 0.1334], ["C", 0.8333, 0.5, 0.1334], ["C", 0.0, 0.8333, 0.1334], ["C", 0.0, 0.3333, 0.1334], ["Si", 0.1667, 0.6667, 0.1778], ["Si", 0.3333, 0.0, 0.1778], ["Si", 0.1667, 0.1667, 0.1778], ["Si", 0.3333, 0.5, 0.1778], ["Si", 0.5, 0.8333, 0.1778], ["Si", 0.5, 0.3333, 0.1778], ["Si", 0.6667, 0.6667, 0.1778], ["Si", 0.8333, 0.0, 0.1778], ["Si", 0.6667, 0.1667, 0.1778], ["Si", 0.8333, 0.5, 0.1778], ["Si", 0.0, 0.8333, 0.1778], ["Si", 0.0, 0.3333, 0.1778], ["C", 1.0, 0.5, 0.1925], ["C", 0.1667, 0.8333, 0.1925], ["C", 0.0, 0.0, 0.1925], ["C", 0.1667, 0.3333, 0.1925], ["C", 0.3333, 0.6667, 0.1925], ["C", 0.3333, 0.1667, 0.1925], ["C", 0.5, 0.5, 0.1925], ["C", 0.6667, 0.8333, 0.1925], ["C", 0.5, 1.0, 0.1925], ["C", 0.6667, 0.3333, 0.1925], ["C", 0.8333, 0.6667, 0.1925], ["C", 0.8333, 0.1667, 0.1925], ["Si", 1.0, 0.5, 0.2371], ["Si", 0.1667, 0.8333, 0.2371], ["Si", 0.0, 0.0, 0.2371], ["Si", 0.1667, 0.3333, 0.2371], ["Si", 0.3333, 0.6667, 0.2371], ["Si", 0.3333, 0.1667, 0.2371], ["Si", 0.5, 0.5, 0.2371], ["Si", 0.6667, 0.8333, 0.2371], ["Si", 0.5, 1.0, 0.2371], ["Si", 0.6667, 0.3333, 0.2371], ["Si", 0.8333, 0.6667, 0.2371], ["Si", 0.8333, 0.1667, 0.2371], ["C", 0.1667, 0.6667, 0.2519], ["C", 0.3333, 0.0, 0.2519], ["C", 0.1667, 0.1667, 0.2519], ["C", 0.3333, 0.5, 0.2519], ["C", 0.5, 0.8333, 0.2519], ["C", 0.5, 0.3333, 0.2519], ["C", 0.6667, 0.6667, 0.2519], ["C", 0.8333, 0.0, 0.2519], ["C", 0.6667, 0.1667, 0.2519], ["C", 0.8333, 0.5, 0.2519], ["C", 0.0, 0.8333, 0.2519], ["C", 0.0, 0.3333, 0.2519], ["H", 0.1667, 0.6667, 0.2771], ["H", 0.3333, 0.0, 0.2771], ["H", 0.1667, 0.1667, 0.2771], ["H", 0.3333, 0.5, 0.2771], ["H", 0.5, 0.8333, 0.2771], ["H", 0.5, 0.3333, 0.2771], ["H", 0.6667, 0.6667, 0.2771], ["H", 0.8333, 0.0, 0.2771], ["H", 0.6667, 0.1667, 0.2771], ["H", 0.8333, 0.5, 0.2771], ["H", 0.0, 0.8333, 0.2771], ["H", 0.0, 0.3333, 0.2771], ["O", 0.3569, 0.61, 0.9101], ["O", 0.0268, 0.228, 0.7883], ["O", 0.1897, 0.7944, 0.7949], ["Zr", 0.7352, 0.877, 0.7586], ["Be", 0.727, 0.7883, 0.8905], ["Zr", 0.3625, 0.3317, 0.8185], ["O", 0.7266, 0.8169, 0.8509], ["O", 0.8523, 0.0545, 0.7312], ["Be", 0.5165, 0.6197, 0.7048], ["O", 0.0468, 0.5105, 0.6833], ["O", 0.3048, 0.9141, 0.8602], ["O", 0.0578, 0.7224, 0.9009], ["Be", 0.6719, 0.365, 0.7173], ["Be", 0.2277, 0.8658, 0.8945], ["O", 0.6652, 0.6187, 0.8934], ["O", 0.3297, 0.6764, 0.9647], ["O", 0.5304, 0.9931, 0.6829], ["Be", 0.3801, 0.8328, 0.8462], ["Zr", 0.7314, 0.0326, 0.8673], ["O", 0.315, 0.1584, 0.9634], ["O", 0.8508, 0.1762, 0.9019], ["O", 0.5165, 0.2795, 0.8405], ["O", 0.6432, 0.8694, 0.9001], ["O", 0.5146, 0.4944, 0.9609], ["Be", 0.0804, 0.3926, 0.6988], ["O", 0.7824, 0.5032, 0.7355], ["O", 0.2198, 0.0068, 0.9089], ["Be", 0.0979, 0.933, 0.7012], ["Be", 0.8926, 0.6684, 0.8301], ["Be", 0.8115, 0.6436, 0.7178], ["O", 0.4728, 0.4808, 0.6846], ["O", 0.0151, 0.9912, 0.683], ["O", 0.0635, 0.3643, 0.7338], ["Zr", 0.9978, 0.8368, 0.9313], ["O", 0.1478, 0.3233, 0.9611], ["O", 0.8407, 0.1769, 0.9607], ["Be", 0.3873, 0.4326, 0.7556], ["Be", 0.1612, 0.6813, 0.6998], ["Be", 0.9105, 0.9109, 0.8573], ["O", 0.4676, 0.5912, 0.7392], ["O", 0.6661, 0.3363, 0.9604], ["O", 0.3107, 0.4595, 0.7859], ["Be", 0.636, 0.0483, 0.8114], ["Zr", 0.0134, 0.1812, 0.9305], ["Be", 0.4294, 0.6379, 0.7735], ["O", 0.1214, 0.6579, 0.7362], ["O", 0.9314, 0.559, 0.8476], ["O", 0.3316, 0.1855, 0.6849], ["O", 0.9489, 0.9723, 0.7805], ["Zr", 0.7042, 0.5627, 0.7796], ["O", 0.5723, 0.9098, 0.7351], ["O", 0.5679, 0.2294, 0.7367], ["O", 0.3679, 0.7448, 0.7761], ["Zr", 0.7067, 0.1244, 0.715], ["Zr", 0.6985, 0.2053, 0.9269], ["O", 0.239, 0.1576, 0.8499], ["O", 0.744, 0.3851, 0.7929], ["Be", 0.0139, 0.5902, 0.8777], ["O", 0.854, 0.1932, 0.6816], ["O", 0.574, 0.0831, 0.8919], ["O", 0.5977, 0.7118, 0.7922], ["O", 0.7704, 0.7239, 0.7423], ["Zr", 0.3887, 0.1244, 0.8716], ["Zr", 0.1667, 0.6269, 0.9312], ["O", 0.6483, 0.8238, 0.9622], ["Be", 0.6378, 0.8275, 0.8208], ["Zr", 0.0595, 0.1631, 0.7467], ["Zr", 0.7383, 0.3741, 0.8422], ["Be", 0.6606, 0.2366, 0.7704], ["O", 0.3219, 0.8276, 0.9155], ["O", 0.4501, 0.5044, 0.8508], ["O", 0.2857, 0.6669, 0.8405], ["O", 0.801, 0.2632, 0.7501], ["O", 0.3291, 0.7076, 0.6854], ["Zr", 0.2654, 0.5058, 0.8706], ["Zr", 0.495, 0.8182, 0.9329], ["O", 0.0087, 0.5019, 0.9617], ["Zr", 0.6176, 0.4615, 0.9259], ["O", 0.2896, 0.2947, 0.7339], ["O", 0.9022, 0.898, 0.8969], ["O", 0.0961, 0.5078, 0.7953], ["Be", 0.4681, 0.925, 0.7627], ["O", 0.0021, 0.0064, 0.9595], ["O", 0.561, 0.0735, 0.7834], ["O", 0.7461, 0.9885, 0.8017], ["O", 0.341, 0.934, 0.7449], ["O", 0.5314, 0.013, 0.9594], ["O", 0.8338, 0.6735, 0.958], ["O", 0.7114, 0.5669, 0.8313], ["O", 0.6811, 0.3187, 0.6842], ["Be", 0.4913, 0.8389, 0.6988], ["O", 0.5429, 0.9047, 0.8361], ["O", 0.1308, 0.9999, 0.7348], ["O", 0.8301, 0.6675, 0.6837], ["O", 0.1472, 0.8223, 0.6847], ["O", 0.7355, 0.3818, 0.8988], ["Be", 0.2407, 0.7763, 0.7593], ["O", 0.9149, 0.6864, 0.7915], ["Zr", 0.9711, 0.47, 0.7583], ["Be", 0.9226, 0.0791, 0.8068], ["Be", 0.6188, 0.5969, 0.8563], ["Zr", 0.3483, 0.1255, 0.746], ["O", 0.1401, 0.8074, 0.9613], ["Be", 0.3215, 0.1408, 0.93], ["Zr", 0.0879, 0.9031, 0.7993], ["O", 0.7325, 0.183, 0.8364], ["O", 0.4948, 0.3906, 0.7769], ["O", 0.987, 0.8377, 0.8404], ["O", 0.4475, 0.2643, 0.9104], ["O", 0.1396, 0.2661, 0.8934], ["O", 0.084, 0.5051, 0.891], ["Be", 0.1124, 0.1994, 0.8577], ["Be", 0.144, 0.3886, 0.8005], ["O", 0.9492, 0.0742, 0.8458], ["Be", 0.2286, 0.6697, 0.8049], ["Be", 0.3168, 0.3217, 0.6968], ["O", 0.6002, 0.7771, 0.6854], ["O", 0.1758, 0.336, 0.6823], ["O", 0.1757, 0.3453, 0.8354], ["O", 0.2606, 0.123, 0.7886]]}, "definitions": "The barrier for holes is the channel's valence edge less the insulator's, and that for electrons is the insulator's conduction edge less the channel's. By our own rule, the glass's valence edge passes over one filled level for every 20 anions, which in oxides usually puts it 0.2 to 0.7 eV under the highest, and with nitrogen can put it further. Its conduction edge passes over up to as many empty levels that are spread over fewer than ten atoms.", "run_times": ["r²SCAN and HSE06 on the channel's crystal (8 atoms): 8 s on 16 vCPUs (Intel Xeon).", "melt, quench and vibrations of the glass with PET-MAD, 6 runs (120 atoms): 2,564 to 3,360 s each on 4 vCPUs (AMD EPYC).", "r²SCAN relaxation of the glass in the DFT code, 6 runs (120 atoms): 174 to 343 s each on 16 vCPUs (AMD EPYC, Intel Xeon).", "levels of the glass in the DFT code, once with HSE06 and twice with dielectric-dependent PBE0, 6 runs (120 atoms): 174 to 747 s each on 16 vCPUs (AMD EPYC, Intel Xeon).", "melt and quench of the insulator on the channel with PET-MAD, 10 runs (288 atoms): 1,456 to 3,113 s each on 16 vCPUs (AMD EPYC).", "r²SCAN relaxation of the stack in the DFT code, 10 runs (384 atoms): 166 to 256 s each on 16 vCPUs (AMD EPYC, Intel Xeon)."]}